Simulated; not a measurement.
{"formula": "YCu2", "space_group": "Imma", "property": "relaxed structure and ground state", "method": {"name": "r²SCAN", "program": "ABINIT 10.8.3", "in_general": "The crystal is relaxed with density functional theory in ABINIT, a plane-wave PAW code, using r²SCAN, a meta-GGA functional, with spin. DFT starts from a learned potential's guess (PET-MAD or PET-OMat) where that lies near the starting structure, and from the starting structure too where the guess goes far. A few collinear magnetic orders are tried wherever a moment survives, and the relaxation keeps the starting symmetry unless such an order lowers it. All this is at 0 K, for perfectly ordered crystals, without zero-point energy, spin–orbit coupling, a Hubbard U or long-range dispersion forces. ABINIT's PAW files are the JTH set, which was made with PBE."}, "values": {"volume_Å3_per_atom": 17.67, "density_g_per_cm3": 6.77, "formation_energy_eV_per_atom": -0.251, "band_gap_eV": 0.0, "magnetic_order": "none"}, "structure": {"cell": {"a": 4.295, "b": 6.859, "c": 7.196}, "sites": [["Y", "4e", 0, 0.25, 0.044], ["Cu", "8h", 0, 0.0541, 0.6653]], "relaxed_in": "r²SCAN", "starting_structure": "a measured one from the Crystallography Open Database", "before_relaxation": {"space_group": "Imma", "cell": {"a": 4.308, "b": 6.891, "c": 7.303}, "sites": [["Y", "4e", 0, 0.25, 0.046], ["Cu", "8h", 0, 0.052, 0.662]]}}, "measured": ["Measured at an unlisted temperature: a = 4.308 Å, b = 6.891 Å and c = 7.303 Å (Kejriwal and Ryba, Acta Crystallographica 16, 853, 1963; COD 2310298). The relaxed volume is 2.2% smaller. In the measured cell, the relaxed fractional coordinates put every atom within 0.03 Å of its measured place."], "notes_on_the_results": {"notes": ["Relaxed YCu₂: space group Imma, 6 atoms in the primitive cell, 17.67 Å³ per atom, 6.77 g/cm³", "Neighbours: Y has 12 Cu (6 at 2.95, 2 at 3.04 and 4 at 3.12 Å) and 4 Y (2 at 3.49 and 2 at 3.66 Å). Cu has 4 Cu (2 at 2.47, 1 at 2.49 and 1 at 2.69 Å) and 6 Y (3 at 2.95, 1 at 3.04 and 2 at 3.12 Å).", "Formation energy: −0.251 eV per atom, from hcp Y (space group P6_3/mmc, ferromagnetic in r²SCAN, unlike the real metal; the moments lower it by about 40 meV per atom) and fcc Cu (space group Fm-3m).", "Magnetism: no moments. No lower state came from starting with parallel spins.", "Band gap (r²SCAN): none, so it is a metal. The density of states at the Fermi level, averaged over about 0.1 eV, is 0.61 per eV per atom."]}, "run_times": {"this_calculation": ["ABINIT, r²SCAN single point, 4 runs (6 atoms): from 2.2 min (45 k-points, spin-polarised, light settings) to 6.2 min (256 k-points, spin-polarised, light settings) on 16 vCPUs, summing to 17 min.", "The learned potential PET-OMat, finite-difference Hessian to precondition DFT's relaxation, 2 runs (6 atoms): 8 s each on 4 vCPUs.", "ABINIT, r²SCAN relaxation, 2 runs (6 atoms): 9.4 min (180 k-points, 6 steps) and 19 min (500 k-points, 4 steps) on 16 vCPUs (Intel Xeon).", "ABINIT, r²SCAN single point with band energies (6 atoms, 500 k-points, bands at 195 k-points): 7.2 min on 16 vCPUs (Intel Xeon).", "Together these used 14 vCPU-hours."]}}